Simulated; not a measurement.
{"formula": "SrAg4Sn2", "space_group": "P4_2/mnm", "property": "orbital make-up of the electronic states", "method": {"name": "r²SCAN, with Löwdin's projections of the states", "program": "our DFT code", "known_error": "In our tests on 61 crystals, our DFT code and VASP agreed within 0.05 eV on a centre and 1 point on a share nine times in ten, but another choice of orbitals often changes a share by 10 to 60% of itself, and typically moves a centre by 0.1 eV, or by 0.3 for an early metal's d and 0.7 for a metal's p."}, "notes": ["Our DFT code projects the states on free atoms' orbitals, made orthogonal by Löwdin's method, and our own script averages over energy, so counts and shares are approximate.", "A shell's centre is the mean energy of the middle 80% of its filled states, over all its element's atoms, and its marks are the means around their 10% and 90% points. Its count includes its share of the bonds, so a formally empty shell has one too.", "Energies are from the Fermi level, and states are counted down to −12 eV, or −17 for Sn 5s and Sn 5p. A shell may have gaps between its marks, so its centre is a mean and needn't be a level. Weight in a distant band can pull a mark far out, and the centre too.", "Densities of states are of both spins, and are converged to about 5%, except beside narrow peaks and in dips. Those at the Fermi level are averaged over about 0.1 eV, so beside a steep edge they take in its tail.", "The rest of the states lies in shells that aren't named, such as most elements' outer s, or in no orbital, as between the atoms. Most metals' empty p shells aren't projected on, so their neighbours' counts and shares take in part of that weight.", "The empty d shell of Sr is projected on for the shares, and not for the counts.", "The d shell of Sr is wide enough to take in part of the neighbours' states, so its weight at the Fermi level can be too high.", "These states are calculated without spin–orbit coupling, which would split Sn 5p."], "values": {"filled_shells": {"Ag 4d": {"electrons_per_atom": 9.8, "centre_eV": -4.89, "lower_mark_eV": -5.8, "upper_mark_eV": -3.9}, "Sn 5s": {"electrons_per_atom": 1.6, "centre_eV": -7.42, "lower_mark_eV": -8.7, "upper_mark_eV": -2.4}, "Sn 5p": {"electrons_per_atom": 3.5, "centre_eV": -2.28, "lower_mark_eV": -5.6, "upper_mark_eV": -0.3}}, "states_at_the_fermi_level_per_eV_per_atom": 0.49, "mean_states_per_eV_per_atom_in_ranges_from_the_fermi_level": {"−1.5 to 0 eV": 0.45, "−0.3 to 0 eV": 0.51, "0 to 0.3 eV": 0.42, "0 to 1.5 eV": 0.28}, "shares_at_the_fermi_level_percent": {"Sn 5p": 61, "Sr 4d": 16, "Ag 4d": 11, "Sn 5s": 2, "the rest": 11}, "states_at_the_fermi_level_per_eV_per_atom_of_its_element": {"Sr 4d": 0.54, "Ag 4d": 0.09, "Sn 5s": 0.032, "Sn 5p": 1.05}}, "structure": {"cell": {"a": 8.389, "c": 4.532}, "sites": [["Sr", "2a", 0, 0, 0], ["Ag", "8i", 0.1482, 0.5921, 0], ["Sn", "4f", 0.2838, 0.2838, 0]], "relaxed_in": "r²SCAN", "starting_structure": "a calculated one from the Alexandria database"}, "ground_state": {"method": "r²SCAN", "program": "our DFT code", "energy_above_hull_meV_per_atom": 71, "magnetic_order": "none"}, "notes_on_the_results": {"notes": ["Within 1.5 eV of the Fermi level the density of states, per eV and atom and averaged over about 0.1 eV, is highest (0.54) at −0.05 eV. It stays above half of that from −2.53 to +0.42 eV, which reaches beyond those 1.5 eV. Within 1.5 eV of the Fermi level it is lowest (0.17) at +0.70 eV."]}, "run_times": {"this_property": ["Our DFT code, r²SCAN single point with density of states, 2 runs (14 atoms, 200 k-points, 960-point k-mesh for the density of states): 63 s each on 16 vCPUs (Intel Xeon).", "Of these, the runs added for the analysis of the shells (methods run: r²SCAN) used 17 vCPU-minutes.", "Of these, the runs added for the analysis of the Fermi level (methods run: r²SCAN) used 17 vCPU-minutes.", "A calculation may also rest on runs that weren't added for it."]}}